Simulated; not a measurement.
{"formula": "AgSeF5", "space_group": "Cc", "property": "electric field gradients and quadrupole couplings", "method": {"name": "r²SCAN", "program": "dft", "known_error": "In our tests on 74 crystals, 83 quadrupole couplings of various elements lay typically 10% from the measured ones, and within 25% four times in five, though small ones can be far off."}, "notes": ["The gradients are for atoms at rest. Vzz is the tensor's principal value of largest size. A site's number counts its element's sites in the structure's order.", "The remaining notes are on the crystal's structure and ground state.", "r²SCAN puts Cu's and Ag's filled d levels too high, so such a compound's gap is typically 1 to 2 eV too narrow, and can close."], "caution": "The crystal's structure or ground state is in some doubt; see the notes after the results.", "values": {"sites": {"Ag": {"Vzz_1e21_V_per_m2": 6.48, "asymmetry": 0.34, "Vzz_axis": "at 62° to its shortest bond (to F)"}, "Se": {"Vzz_1e21_V_per_m2": -22.0, "asymmetry": 0.04}, "F1": {"Vzz_1e21_V_per_m2": 25.4, "asymmetry": 0.04}, "F2": {"Vzz_1e21_V_per_m2": 16.6, "asymmetry": 0.19}, "F3": {"Vzz_1e21_V_per_m2": 16.9, "asymmetry": 0.25}, "F4": {"Vzz_1e21_V_per_m2": 16.3, "asymmetry": 0.23}, "F5": {"Vzz_1e21_V_per_m2": 13.5, "asymmetry": 0.46}}}, "structure": {"cell": {"a": 7.794, "b": 6.174, "c": 8.667, "beta": 104.75}, "sites": [["Ag", "4a", 0, 0.0406, 0], ["Se", "4a", 0.0019, 0.4643, 0.7516], ["F", "4a", 0.1029, 0.4163, 0.5998], ["F", "4a", 0.0905, 0.2582, 0.2556], ["F", "4a", 0.2174, 0.3666, 0.8802], ["F", "4a", 0.3134, -0.05, 0.082], ["F", "4a", 0.4385, 0.3338, 0.222]], "relaxed_in": "r²SCAN", "starting_structure": "a calculated one from the Alexandria database"}, "ground_state": {"method": "r²SCAN", "program": "dft", "energy_above_hull_meV_per_atom": 9, "magnetic_order": "none"}, "notes_on_the_results": {"notes": ["By Löwdin's projections, Ag's d orbitals hold 9.97 electrons, and dxy + dx²−y² − (dxz + dyz)/2 − dz² is 0.00, with z along the axis of Vzz. These counts move charge from anions to cations, so they compare only between sites with like neighbours, and to about 0.03 electron. A positive imbalance makes Vzz more positive, but uneven p orbitals, which aren't counted, often outweigh it.", "The remaining notes are on the crystal's structure and ground state.", "The crystal's relaxation moved far from the starting structure.", "The crystal lies 9 meV per atom above another structure of this formula, one built by analogy with a form of TlTeF₅, in space group Pnma."]}, "run_times": {"this_property": ["r²SCAN single point with electric field gradients (14 atoms, 200 k-points): 54 s on 4 vCPUs (Intel Xeon).", "r²SCAN single point (14 atoms, 200 k-points): 39 s on 4 vCPUs (AMD EPYC).", "Together these used 6.2 vCPU-minutes."]}}